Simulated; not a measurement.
{"formula": "Ba9Sc2Si6O24", "space_group": "R-3", "property": "Bader charges", "method": {"name": "r²SCAN, with Bader's analysis of the density", "program": "our DFT code", "known_error": "In our tests on over 100 crystals, our DFT code's and VASP's mean charges of an element differed by 0.01 e in the median, and by about 0.3 e at most, in perchlorates, where our DFT code's match a calculation with all the electrons."}, "notes": ["A Bader charge is not an oxidation state: in a salt it's usually smaller, and in an alloy it also counts how the atoms share the space.", "Our own script averages the atoms' charges, and gives any maximum of the density on a bond between two like atoms of a non-metal or metalloid to those atoms.", "The remaining notes are on the crystal's structure and ground state.", "The gap in r²SCAN is typically 20 to 30% too narrow, by our tests."], "values": {"mean_charges_e": {"Ba": 1.61, "Sc": 2.15, "Si": 3.29, "O": -1.61}, "mean_basin_volumes_Å3": {"Ba": 23.4, "Sc": 8.3, "Si": 2.8, "O": 15.6}}, "structure": {"cell": {"a": 9.882, "c": 21.979}, "sites": [["Ba", "3a", 0, 0, 0], ["Ba", "6c", 0, 0, 0.3364], ["Ba", "18f", 0.0043, 0.3103, 0.5579], ["Sc", "6c", 0, 0, 0.1646], ["Si", "18f", 0.0054, 0.359, 0.4095], ["O", "18f", 0.0046, 0.1986, 0.4263], ["O", "18f", 0.0094, 0.1774, 0.7812], ["O", "18f", 0.01, 0.8334, 0.8944], ["O", "18f", 0.0244, 0.41, 0.3394]], "relaxed_in": "r²SCAN", "starting_structure": "a calculated one from the Materials Project"}, "ground_state": {"method": "r²SCAN", "program": "our DFT code", "energy_above_hull_meV_per_atom": 0, "magnetic_order": "none"}, "run_times": {"this_property": ["Our DFT code, r²SCAN single point with Bader charges (41 atoms, 4×4×4 k-mesh): 20 s on 16 vCPUs (AMD EPYC)."]}}